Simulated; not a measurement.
{"material": "amorphous Ba₀.₇Al₀.₃O₁.₁₅ on 4H-SiC", "family": "amorphous insulators on GaN and silicon carbide", "design": {"channel": "4H-SiC", "host": "Ba", "guest": "Al", "share": 0.3, "nitrogen": 0}, "what": "one periodic stack of amorphous Ba₀.₇Al₀.₃O₁.₁₅ and 4H-SiC(0001), with two interfaces", "formula": "Al12Ba28C120H24O58Si120", "method": "Quenched from the melt with the learned potential PET-MAD, and partly relaxed in r²SCAN with the channel's inner planes held. The barriers use this stack's line-up, HSE06 edges for the channel, and dielectric-dependent PBE0 edges for the vibrating glass. The channel is two mirrored halves, whose backs are capped with hydrogen and face each other across a gap.", "check_against_measurements": {"summary": "Barriers for holes were compared with 18 photoemission values from three groups, mostly of simple oxides on GaN. A change of insulator within one group's values was 0.63 eV off, against 1.03 eV for predicting no change, but among the metal oxides alone it was hardly better than predicting no change. Barriers for electrons failed the same check (1.6 eV off, no better than no change), and oxynitrides, the interface's own dipole and the other properties are unchecked.", "properties": {"barrier for holes": {"bar": "missed, with an error in a change of 0.63 eV, where 0.5 was allowed and predicting no change gives 1.03", "least_change_taken_as_resolved": "0.65 eV"}}, "failed": {"barrier for electrons": "an error in a change of 1.63 eV, against a bar of 0.50 and 1.60 for predicting no change"}}, "known_limit": "Against 12 measured cases on GaN and SiC, ten of this method's conduction edges were within about 0.8 eV, as often high as low. MgO's was about 3 eV too low, and that of an oxide of Al and Ti 1.5 eV too high. So a change in the barrier for electrons between insulators was no better than predicting none.", "caveats": ["By our own rule, a cell is partly crystallised if its cations' strongest Bragg peak is over half a perfect crystal's. Glassy ones have 0.15 to 0.4 of it, and some lie between.", "The hybrid's gaps of these glasses can miss those of real films by about 2 eV either way. Silica's is 9.9 eV against a measured 8.9 (Afanas'ev and Stesmans, 2000), and MgO's barriers on GaN are 2.3 eV for holes and 0.1 for electrons, against a measured 1.2 and 2.8 (Supardan and colleagues, 2019)."], "quench_ps": 13.8, "partly_crystallised": false, "strongest_bragg_peak_of_the_cations": 0.231, "barriers_ev": {"electrons": 0.994, "holes": 0.595}, "r2scan_gap_at_one_k_point_ev": 1.352, "largest_force_left_ev_angstrom": 0.281, "structure_from_learned_potential": {"lattice_angstrom": [[9.228, 5.328, 0.0], [-9.228, 5.328, 0.0], [0.0, 0.0, 50.273]], "sites_fractional": [["Si", 0.9972, 0.504, 0.5463], ["Si", 0.1701, 0.8395, 0.5478], ["Si", 0.0032, 0.004, 0.5347], ["Si", 0.1684, 0.3398, 0.5461], ["Si", 0.3319, 0.6722, 0.5452], ["Si", 0.3318, 0.1701, 0.5474], ["Si", 0.4976, 0.5036, 0.5457], ["Si", 0.6644, 0.8332, 0.547], ["Si", 0.5021, 0.0013, 0.5486], ["Si", 0.6623, 0.3403, 0.5471], ["Si", 0.8293, 0.6648, 0.5471], ["Si", 0.8334, 0.1713, 0.5366], ["C", 0.1644, 0.6708, 0.5333], ["C", 0.3363, 0.0043, 0.5342], ["C", 0.1679, 0.1735, 0.5324], ["C", 0.3315, 0.5036, 0.5323], ["C", 0.5014, 0.8373, 0.5334], ["C", 0.4964, 0.3359, 0.5331], ["C", 0.6662, 0.6692, 0.5332], ["C", 0.8323, 0.0016, 0.5323], ["C", 0.6653, 0.1703, 0.5337], ["C", 0.8312, 0.5016, 0.533], ["C", 0.9997, 0.8342, 0.5331], ["C", 0.002, 0.3374, 0.5327], ["Si", 0.1665, 0.6681, 0.4957], ["Si", 0.3344, 0.0003, 0.4963], ["Si", 0.1689, 0.1693, 0.4943], ["Si", 0.3334, 0.5009, 0.4952], ["Si", 0.4994, 0.8334, 0.4958], ["Si", 0.4998, 0.334, 0.4957], ["Si", 0.6657, 0.6661, 0.4957], ["Si", 0.8318, 0.999, 0.4935], ["Si", 0.6649, 0.1674, 0.4949], ["Si", 0.8323, 0.5005, 0.4957], ["Si", 0.0002, 0.8317, 0.4947], ["Si", 0.0015, 0.3356, 0.4944], ["C", 0.1667, 0.5, 0.4826], ["C", 0.3333, 0.8333, 0.4826], ["C", 0.1667, 1.0, 0.4826], ["C", 0.3333, 0.3333, 0.4826], ["C", 0.5, 0.6667, 0.4826], ["C", 0.5, 0.1667, 0.4826], ["C", 0.6667, 0.5, 0.4826], ["C", 0.8333, 0.8333, 0.4826], ["C", 0.6667, 1.0, 0.4826], ["C", 0.8333, 0.3333, 0.4826], ["C", 0.0, 0.6667, 0.4826], ["C", 0.0, 0.1667, 0.4826], ["Si", 0.1667, 0.5, 0.4449], ["Si", 0.3333, 0.8333, 0.4449], ["Si", 0.1667, 1.0, 0.4449], ["Si", 0.3333, 0.3333, 0.4449], ["Si", 0.5, 0.6667, 0.4449], ["Si", 0.5, 0.1667, 0.4449], ["Si", 0.6667, 0.5, 0.4449], ["Si", 0.8333, 0.8333, 0.4449], ["Si", 0.6667, 1.0, 0.4449], ["Si", 0.8333, 0.3333, 0.4449], ["Si", 0.0, 0.6667, 0.4449], ["Si", 0.0, 0.1667, 0.4449], ["C", 0.1667, 0.6667, 0.4324], ["C", 0.3333, 0.0, 0.4324], ["C", 0.1667, 0.1667, 0.4324], ["C", 0.3333, 0.5, 0.4324], ["C", 0.5, 0.8333, 0.4324], ["C", 0.5, 0.3333, 0.4324], ["C", 0.6667, 0.6667, 0.4324], ["C", 0.8333, 0.0, 0.4324], ["C", 0.6667, 0.1667, 0.4324], ["C", 0.8333, 0.5, 0.4324], ["C", 0.0, 0.8333, 0.4324], ["C", 0.0, 0.3333, 0.4324], ["Si", 0.1667, 0.6667, 0.3948], ["Si", 0.3333, 0.0, 0.3948], ["Si", 0.1667, 0.1667, 0.3948], ["Si", 0.3333, 0.5, 0.3948], ["Si", 0.5, 0.8333, 0.3948], ["Si", 0.5, 0.3333, 0.3948], ["Si", 0.6667, 0.6667, 0.3948], ["Si", 0.8333, 0.0, 0.3948], ["Si", 0.6667, 0.1667, 0.3948], ["Si", 0.8333, 0.5, 0.3948], ["Si", 0.0, 0.8333, 0.3948], ["Si", 0.0, 0.3333, 0.3948], ["C", 1.0, 0.5, 0.3824], ["C", 0.1667, 0.8333, 0.3824], ["C", 0.0, 0.0, 0.3824], ["C", 0.1667, 0.3333, 0.3824], ["C", 0.3333, 0.6667, 0.3824], ["C", 0.3333, 0.1667, 0.3824], ["C", 0.5, 0.5, 0.3824], ["C", 0.6667, 0.8333, 0.3824], ["C", 0.5, 1.0, 0.3824], ["C", 0.6667, 0.3333, 0.3824], ["C", 0.8333, 0.6667, 0.3824], ["C", 0.8333, 0.1667, 0.3824], ["Si", 1.0, 0.5, 0.3448], ["Si", 0.1667, 0.8333, 0.3448], ["Si", 0.0, 0.0, 0.3448], ["Si", 0.1667, 0.3333, 0.3448], ["Si", 0.3333, 0.6667, 0.3448], ["Si", 0.3333, 0.1667, 0.3448], ["Si", 0.5, 0.5, 0.3448], ["Si", 0.6667, 0.8333, 0.3448], ["Si", 0.5, 1.0, 0.3448], ["Si", 0.6667, 0.3333, 0.3448], ["Si", 0.8333, 0.6667, 0.3448], ["Si", 0.8333, 0.1667, 0.3448], ["C", 0.1667, 0.6667, 0.3322], ["C", 0.3333, 0.0, 0.3322], ["C", 0.1667, 0.1667, 0.3322], ["C", 0.3333, 0.5, 0.3322], ["C", 0.5, 0.8333, 0.3322], ["C", 0.5, 0.3333, 0.3322], ["C", 0.6667, 0.6667, 0.3322], ["C", 0.8333, 0.0, 0.3322], ["C", 0.6667, 0.1667, 0.3322], ["C", 0.8333, 0.5, 0.3322], ["C", 0.0, 0.8333, 0.3322], ["C", 0.0, 0.3333, 0.3322], ["H", 0.1667, 0.6667, 0.3109], ["H", 0.3333, 0.0, 0.3109], ["H", 0.1667, 0.1667, 0.3109], ["H", 0.3333, 0.5, 0.3109], ["H", 0.5, 0.8333, 0.3109], ["H", 0.5, 0.3333, 0.3109], ["H", 0.6667, 0.6667, 0.3109], ["H", 0.8333, 0.0, 0.3109], ["H", 0.6667, 0.1667, 0.3109], ["H", 0.8333, 0.5, 0.3109], ["H", 0.0, 0.8333, 0.3109], ["H", 0.0, 0.3333, 0.3109], ["Si", 0.9947, 0.4959, 0.9989], ["Si", 0.1644, 0.8329, 0.0069], ["Si", 0.0053, 0.0025, 0.9979], ["Si", 0.165, 0.3349, 0.9999], ["Si", 0.3373, 0.6703, 0.9983], ["Si", 0.3333, 0.1741, 0.0001], ["Si", 0.5007, 0.5022, 0.0008], ["Si", 0.6663, 0.8334, 0.0001], ["Si", 0.4996, 0.999, 0.9997], ["Si", 0.6648, 0.3336, 0.0009], ["Si", 0.8313, 0.6647, 0.9979], ["Si", 0.8323, 0.1661, 0.9998], ["C", 0.166, 0.6649, 0.0108], ["C", 0.3327, 0.0031, 0.0116], ["C", 0.1664, 0.1688, 0.0126], ["C", 0.3325, 0.5028, 0.0122], ["C", 0.4993, 0.834, 0.0129], ["C", 0.4999, 0.3347, 0.0132], ["C", 0.668, 0.6678, 0.0123], ["C", 0.836, 0.0006, 0.0114], ["C", 0.6648, 0.1654, 0.0125], ["C", 0.8329, 0.5008, 0.0124], ["C", 0.9977, 0.8328, 0.0121], ["C", 0.9988, 0.3334, 0.0124], ["Si", 0.1664, 0.6652, 0.0502], ["Si", 0.334, 0.0015, 0.0506], ["Si", 0.1663, 0.1674, 0.0499], ["Si", 0.3335, 0.5009, 0.0498], ["Si", 0.5003, 0.8332, 0.0501], ["Si", 0.5, 0.3339, 0.0504], ["Si", 0.6668, 0.6666, 0.0498], ["Si", 0.8342, 0.0005, 0.0495], ["Si", 0.6667, 0.1662, 0.0501], ["Si", 0.833, 0.5001, 0.0498], ["Si", 0.9986, 0.8332, 0.0504], ["Si", 0.9994, 0.3329, 0.05], ["C", 0.1667, 0.5, 0.0625], ["C", 0.3333, 0.8333, 0.0625], ["C", 0.1667, 1.0, 0.0625], ["C", 0.3333, 0.3333, 0.0625], ["C", 0.5, 0.6667, 0.0625], ["C", 0.5, 0.1667, 0.0625], ["C", 0.6667, 0.5, 0.0625], ["C", 0.8333, 0.8333, 0.0625], ["C", 0.6667, 1.0, 0.0625], ["C", 0.8333, 0.3333, 0.0625], ["C", 0.0, 0.6667, 0.0625], ["C", 0.0, 0.1667, 0.0625], ["Si", 0.1667, 0.5, 0.1002], ["Si", 0.3333, 0.8333, 0.1002], ["Si", 0.1667, 1.0, 0.1002], ["Si", 0.3333, 0.3333, 0.1002], ["Si", 0.5, 0.6667, 0.1002], ["Si", 0.5, 0.1667, 0.1002], ["Si", 0.6667, 0.5, 0.1002], ["Si", 0.8333, 0.8333, 0.1002], ["Si", 0.6667, 1.0, 0.1002], ["Si", 0.8333, 0.3333, 0.1002], ["Si", 0.0, 0.6667, 0.1002], ["Si", 0.0, 0.1667, 0.1002], ["C", 0.1667, 0.6667, 0.1127], ["C", 0.3333, 0.0, 0.1127], ["C", 0.1667, 0.1667, 0.1127], ["C", 0.3333, 0.5, 0.1127], ["C", 0.5, 0.8333, 0.1127], ["C", 0.5, 0.3333, 0.1127], ["C", 0.6667, 0.6667, 0.1127], ["C", 0.8333, 0.0, 0.1127], ["C", 0.6667, 0.1667, 0.1127], ["C", 0.8333, 0.5, 0.1127], ["C", 0.0, 0.8333, 0.1127], ["C", 0.0, 0.3333, 0.1127], ["Si", 0.1667, 0.6667, 0.1503], ["Si", 0.3333, 0.0, 0.1503], ["Si", 0.1667, 0.1667, 0.1503], ["Si", 0.3333, 0.5, 0.1503], ["Si", 0.5, 0.8333, 0.1503], ["Si", 0.5, 0.3333, 0.1503], ["Si", 0.6667, 0.6667, 0.1503], ["Si", 0.8333, 0.0, 0.1503], ["Si", 0.6667, 0.1667, 0.1503], ["Si", 0.8333, 0.5, 0.1503], ["Si", 0.0, 0.8333, 0.1503], ["Si", 0.0, 0.3333, 0.1503], ["C", 1.0, 0.5, 0.1627], ["C", 0.1667, 0.8333, 0.1627], ["C", 0.0, 0.0, 0.1627], ["C", 0.1667, 0.3333, 0.1627], ["C", 0.3333, 0.6667, 0.1627], ["C", 0.3333, 0.1667, 0.1627], ["C", 0.5, 0.5, 0.1627], ["C", 0.6667, 0.8333, 0.1627], ["C", 0.5, 1.0, 0.1627], ["C", 0.6667, 0.3333, 0.1627], ["C", 0.8333, 0.6667, 0.1627], ["C", 0.8333, 0.1667, 0.1627], ["Si", 1.0, 0.5, 0.2003], ["Si", 0.1667, 0.8333, 0.2003], ["Si", 0.0, 0.0, 0.2003], ["Si", 0.1667, 0.3333, 0.2003], ["Si", 0.3333, 0.6667, 0.2003], ["Si", 0.3333, 0.1667, 0.2003], ["Si", 0.5, 0.5, 0.2003], ["Si", 0.6667, 0.8333, 0.2003], ["Si", 0.5, 1.0, 0.2003], ["Si", 0.6667, 0.3333, 0.2003], ["Si", 0.8333, 0.6667, 0.2003], ["Si", 0.8333, 0.1667, 0.2003], ["C", 0.1667, 0.6667, 0.2129], ["C", 0.3333, 0.0, 0.2129], ["C", 0.1667, 0.1667, 0.2129], ["C", 0.3333, 0.5, 0.2129], ["C", 0.5, 0.8333, 0.2129], ["C", 0.5, 0.3333, 0.2129], ["C", 0.6667, 0.6667, 0.2129], ["C", 0.8333, 0.0, 0.2129], ["C", 0.6667, 0.1667, 0.2129], ["C", 0.8333, 0.5, 0.2129], ["C", 0.0, 0.8333, 0.2129], ["C", 0.0, 0.3333, 0.2129], ["H", 0.1667, 0.6667, 0.2342], ["H", 0.3333, 0.0, 0.2342], ["H", 0.1667, 0.1667, 0.2342], ["H", 0.3333, 0.5, 0.2342], ["H", 0.5, 0.8333, 0.2342], ["H", 0.5, 0.3333, 0.2342], ["H", 0.6667, 0.6667, 0.2342], ["H", 0.8333, 0.0, 0.2342], ["H", 0.6667, 0.1667, 0.2342], ["H", 0.8333, 0.5, 0.2342], ["H", 0.0, 0.8333, 0.2342], ["H", 0.0, 0.3333, 0.2342], ["Ba", 0.0218, 0.2375, 0.7707], ["Ba", 0.1011, 0.6524, 0.6169], ["O", 0.7399, 0.7253, 0.7368], ["O", 0.1264, 0.2097, 0.8229], ["O", 0.4839, 0.5111, 0.578], ["Ba", 0.1511, 0.061, 0.7162], ["O", 0.1287, 0.4606, 0.7263], ["O", 0.0401, 0.8464, 0.6817], ["O", 0.4356, 0.3, 0.6581], ["Ba", 0.1128, 0.4193, 0.9184], ["Al", 0.5074, 0.8418, 0.9518], ["Ba", 0.5889, 0.9864, 0.798], ["O", 0.3613, 0.089, 0.8982], ["O", 0.3396, 0.9283, 0.7678], ["Ba", 0.7203, 0.9394, 0.7143], ["Ba", 0.3607, 0.0547, 0.6146], ["O", 0.7788, 0.3959, 0.6951], ["Al", 0.9737, 0.9099, 0.6559], ["O", 0.5694, 0.0638, 0.7276], ["O", 0.8184, 0.7718, 0.6399], ["O", 0.829, 0.1776, 0.9671], ["O", 0.3312, 0.6679, 0.5776], ["O", 0.0206, 0.9983, 0.9663], ["Ba", 0.9576, 0.9352, 0.595], ["O", 0.9811, 0.4764, 0.9666], ["Ba", 0.2992, 0.1382, 0.7909], ["O", 0.7816, 0.2218, 0.7816], ["O", 0.1326, 0.4772, 0.805], ["O", 0.6724, 0.0247, 0.6628], ["O", 0.2733, 0.8664, 0.7096], ["O", 0.671, 0.3321, 0.9684], ["Ba", 0.875, 0.7961, 0.7781], ["O", 0.3044, 0.1704, 0.5784], ["Ba", 0.698, 0.3218, 0.7432], ["O", 0.9326, 0.0204, 0.6757], ["Al", 0.9093, 0.4336, 0.6705], ["O", 0.345, 0.5492, 0.625], ["O", 0.4403, 0.2935, 0.7175], ["O", 0.3047, 0.853, 0.6537], ["Ba", 0.3267, 0.6352, 0.687], ["Ba", 0.1762, 0.6362, 0.7635], ["Al", 0.0636, 0.3108, 0.7047], ["O", 0.8073, 0.3403, 0.9199], ["O", 0.7607, 0.5314, 0.7975], ["Ba", 0.8564, 0.3919, 0.8197], ["O", 0.6932, 0.134, 0.843], ["Al", 0.4037, 0.913, 0.736], ["O", 0.6524, 0.8346, 0.9679], ["Ba", 0.8526, 0.0052, 0.9316], ["O", 0.164, 0.8456, 0.5796], ["O", 0.1754, 0.3384, 0.9673], ["O", 0.4854, 0.9836, 0.9673], ["O", 0.9916, 0.4845, 0.5777], ["Ba", 0.6599, 0.5122, 0.6176], ["Al", 0.8593, 0.1126, 0.6589], ["Ba", 0.7752, 0.6326, 0.6917], ["O", 0.9064, 0.1165, 0.6256], ["Ba", 0.8828, 0.0629, 0.8457], ["O", 0.4277, 0.7582, 0.7381], ["O", 0.6893, 0.8557, 0.5782], ["Ba", 0.6031, 0.1122, 0.891], ["Al", 0.3313, 0.3442, 0.9537], ["O", 0.4898, 0.4884, 0.9685], ["O", 0.8349, 0.6699, 0.5787], ["O", 0.7282, 0.858, 0.8115], ["O", 0.1776, 0.3547, 0.5785], ["Al", 0.411, 0.3699, 0.6882], ["O", 0.0081, 0.1785, 0.8952], ["Al", 0.3319, 0.5162, 0.5913], ["Al", 0.2383, 0.4032, 0.8181], ["O", 0.1183, 0.0003, 0.6339], ["O", 0.3373, 0.1914, 0.9675], ["Ba", 0.1882, 0.2719, 0.6375], ["O", 0.9635, 0.158, 0.724], ["Ba", 0.6658, 0.5049, 0.9316], ["O", 0.5097, 0.5595, 0.6912], ["O", 0.0686, 0.606, 0.6745], ["Al", 0.8184, 0.3267, 0.9535], ["Ba", 0.2599, 0.2411, 0.8763], ["O", 0.3441, 0.4686, 0.8471], ["O", 0.6511, 0.338, 0.5787], ["Ba", 0.2556, 0.9679, 0.937], ["Ba", 0.4747, 0.5419, 0.745], ["O", 0.2236, 0.3254, 0.6899], ["O", 0.3478, 0.6885, 0.9657], ["Ba", 0.8077, 0.2497, 0.6007], ["O", 0.521, 0.0094, 0.5804], ["O", 0.5604, 0.8935, 0.9197], ["O", 0.9612, 0.2958, 0.6742], ["Ba", 0.5273, 0.1374, 0.6806], ["Ba", 0.5667, 0.834, 0.6222], ["O", 0.8304, 0.665, 0.9661], ["O", 0.3454, 0.3794, 0.9206], ["O", 0.3625, 0.4212, 0.7915], ["O", 0.847, 0.4291, 0.6379], ["Ba", 0.5841, 0.5867, 0.8231], ["Al", 0.1729, 0.7985, 0.6791], ["O", 0.0945, 0.039, 0.7655]]}, "structure_after_r2scan": {"lattice_angstrom": [[9.228, 5.328, 0.0], [-9.228, 5.328, 0.0], [0.0, 0.0, 50.273]], "sites_fractional": [["Si", 0.9974, 0.5015, 0.5466], ["Si", 0.1706, 0.8369, 0.5476], ["Si", 0.0031, 0.0014, 0.5359], ["Si", 0.1684, 0.3363, 0.5457], ["Si", 0.3321, 0.6675, 0.5457], ["Si", 0.333, 0.1672, 0.5473], ["Si", 0.4988, 0.5003, 0.545], ["Si", 0.6644, 0.8302, 0.5472], ["Si", 0.5015, 0.9975, 0.5481], ["Si", 0.6637, 0.3362, 0.5471], ["Si", 0.8286, 0.6611, 0.5468], ["Si", 0.8332, 0.1687, 0.5367], ["C", 0.1654, 0.668, 0.5336], ["C", 0.3364, 0.0019, 0.534], ["C", 0.1679, 0.1701, 0.5324], ["C", 0.3319, 0.5006, 0.5322], ["C", 0.5006, 0.8332, 0.5335], ["C", 0.498, 0.333, 0.5331], ["C", 0.6664, 0.667, 0.533], ["C", 0.8323, 0.9991, 0.5322], ["C", 0.6652, 0.167, 0.5333], ["C", 0.8317, 0.4988, 0.5329], ["C", 0.9995, 0.832, 0.5332], ["C", 0.0017, 0.3349, 0.5326], ["Si", 0.1668, 0.6676, 0.496], ["Si", 0.3345, 0.9998, 0.4963], ["Si", 0.1687, 0.1685, 0.4944], ["Si", 0.3334, 0.5005, 0.4953], ["Si", 0.499, 0.8322, 0.496], ["Si", 0.5002, 0.3334, 0.4958], ["Si", 0.6655, 0.6657, 0.4957], ["Si", 0.8318, 0.9986, 0.4935], ["Si", 0.6652, 0.1671, 0.4949], ["Si", 0.8323, 0.4999, 0.4958], ["Si", 0.0003, 0.8316, 0.4948], ["Si", 0.0012, 0.3351, 0.4945], ["C", 0.1667, 0.5, 0.4826], ["C", 0.3333, 0.8333, 0.4826], ["C", 0.1667, 1.0, 0.4826], ["C", 0.3333, 0.3333, 0.4826], ["C", 0.5, 0.6667, 0.4826], ["C", 0.5, 0.1667, 0.4826], ["C", 0.6667, 0.5, 0.4826], ["C", 0.8333, 0.8333, 0.4826], ["C", 0.6667, 1.0, 0.4826], ["C", 0.8333, 0.3333, 0.4826], ["C", 0.0, 0.6667, 0.4826], ["C", 0.0, 0.1667, 0.4826], ["Si", 0.1667, 0.5, 0.4449], ["Si", 0.3333, 0.8333, 0.4449], ["Si", 0.1667, 1.0, 0.4449], ["Si", 0.3333, 0.3333, 0.4449], ["Si", 0.5, 0.6667, 0.4449], ["Si", 0.5, 0.1667, 0.4449], ["Si", 0.6667, 0.5, 0.4449], ["Si", 0.8333, 0.8333, 0.4449], ["Si", 0.6667, 1.0, 0.4449], ["Si", 0.8333, 0.3333, 0.4449], ["Si", 0.0, 0.6667, 0.4449], ["Si", 0.0, 0.1667, 0.4449], ["C", 0.1667, 0.6667, 0.4324], ["C", 0.3333, 0.0, 0.4324], ["C", 0.1667, 0.1667, 0.4324], ["C", 0.3333, 0.5, 0.4324], ["C", 0.5, 0.8333, 0.4324], ["C", 0.5, 0.3333, 0.4324], ["C", 0.6667, 0.6667, 0.4324], ["C", 0.8333, 0.0, 0.4324], ["C", 0.6667, 0.1667, 0.4324], ["C", 0.8333, 0.5, 0.4324], ["C", 0.0, 0.8333, 0.4324], ["C", 0.0, 0.3333, 0.4324], ["Si", 0.1667, 0.6667, 0.3948], ["Si", 0.3333, 0.0, 0.3948], ["Si", 0.1667, 0.1667, 0.3948], ["Si", 0.3333, 0.5, 0.3948], ["Si", 0.5, 0.8333, 0.3948], ["Si", 0.5, 0.3333, 0.3948], ["Si", 0.6667, 0.6667, 0.3948], ["Si", 0.8333, 0.0, 0.3948], ["Si", 0.6667, 0.1667, 0.3948], ["Si", 0.8333, 0.5, 0.3948], ["Si", 0.0, 0.8333, 0.3948], ["Si", 0.0, 0.3333, 0.3948], ["C", 1.0, 0.5, 0.3824], ["C", 0.1667, 0.8333, 0.3824], ["C", 0.0, 0.0, 0.3824], ["C", 0.1667, 0.3333, 0.3824], ["C", 0.3333, 0.6667, 0.3824], ["C", 0.3333, 0.1667, 0.3824], ["C", 0.5, 0.5, 0.3824], ["C", 0.6667, 0.8333, 0.3824], ["C", 0.5, 1.0, 0.3824], ["C", 0.6667, 0.3333, 0.3824], ["C", 0.8333, 0.6667, 0.3824], ["C", 0.8333, 0.1667, 0.3824], ["Si", 1.0, 0.5, 0.3448], ["Si", 0.1667, 0.8333, 0.3448], ["Si", 0.0, 0.0, 0.3448], ["Si", 0.1667, 0.3333, 0.3448], ["Si", 0.3333, 0.6667, 0.3448], ["Si", 0.3333, 0.1667, 0.3448], ["Si", 0.5, 0.5, 0.3448], ["Si", 0.6667, 0.8333, 0.3448], ["Si", 0.5, 1.0, 0.3448], ["Si", 0.6667, 0.3333, 0.3448], ["Si", 0.8333, 0.6667, 0.3448], ["Si", 0.8333, 0.1667, 0.3448], ["C", 0.1667, 0.6667, 0.3322], ["C", 0.3333, 0.0, 0.3322], ["C", 0.1667, 0.1667, 0.3322], ["C", 0.3333, 0.5, 0.3322], ["C", 0.5, 0.8333, 0.3322], ["C", 0.5, 0.3333, 0.3322], ["C", 0.6667, 0.6667, 0.3322], ["C", 0.8333, 0.0, 0.3322], ["C", 0.6667, 0.1667, 0.3322], ["C", 0.8333, 0.5, 0.3322], ["C", 0.0, 0.8333, 0.3322], ["C", 0.0, 0.3333, 0.3322], ["H", 0.1667, 0.6667, 0.3109], ["H", 0.3333, 0.0, 0.3109], ["H", 0.1667, 0.1667, 0.3109], ["H", 0.3333, 0.5, 0.3109], ["H", 0.5, 0.8333, 0.3109], ["H", 0.5, 0.3333, 0.3109], ["H", 0.6667, 0.6667, 0.3109], ["H", 0.8333, 0.0, 0.3109], ["H", 0.6667, 0.1667, 0.3109], ["H", 0.8333, 0.5, 0.3109], ["H", 0.0, 0.8333, 0.3109], ["H", 0.0, 0.3333, 0.3109], ["Si", 0.9952, 0.4951, 0.9987], ["Si", 0.1642, 0.8317, 0.0069], ["Si", 0.0058, 0.0012, 0.9981], ["Si", 0.1655, 0.3334, 0.9997], ["Si", 0.3371, 0.6684, 0.9984], ["Si", 0.3337, 0.1723, 0.0003], ["Si", 0.5004, 0.5005, 0.0006], ["Si", 0.6666, 0.8321, 0.0003], ["Si", 0.5006, 0.9974, 0.9996], ["Si", 0.6661, 0.3328, 0.0004], ["Si", 0.8316, 0.6641, 0.9978], ["Si", 0.8331, 0.1653, 0.9995], ["C", 0.1659, 0.6637, 0.0109], ["C", 0.3334, 0.0016, 0.0116], ["C", 0.1669, 0.1678, 0.0127], ["C", 0.3326, 0.5013, 0.0122], ["C", 0.4996, 0.8328, 0.013], ["C", 0.5012, 0.3337, 0.013], ["C", 0.6676, 0.6664, 0.0122], ["C", 0.8361, 0.9998, 0.0113], ["C", 0.6654, 0.1647, 0.0123], ["C", 0.8334, 0.5001, 0.0123], ["C", 0.9977, 0.8315, 0.0123], ["C", 0.9995, 0.3324, 0.0122], ["Si", 0.1662, 0.665, 0.0503], ["Si", 0.3339, 0.0011, 0.0505], ["Si", 0.1663, 0.1673, 0.0499], ["Si", 0.3335, 0.5007, 0.0497], ["Si", 0.5004, 0.833, 0.05], ["Si", 0.5003, 0.3338, 0.0502], ["Si", 0.6667, 0.6661, 0.0497], ["Si", 0.8343, 0.0006, 0.0494], ["Si", 0.6667, 0.1659, 0.0498], ["Si", 0.8329, 0.4998, 0.0496], ["Si", 0.9986, 0.8328, 0.0504], ["Si", 0.9995, 0.3327, 0.0497], ["C", 0.1667, 0.5, 0.0625], ["C", 0.3333, 0.8333, 0.0625], ["C", 0.1667, 1.0, 0.0625], ["C", 0.3333, 0.3333, 0.0625], ["C", 0.5, 0.6667, 0.0625], ["C", 0.5, 0.1667, 0.0625], ["C", 0.6667, 0.5, 0.0625], ["C", 0.8333, 0.8333, 0.0625], ["C", 0.6667, 1.0, 0.0625], ["C", 0.8333, 0.3333, 0.0625], ["C", 0.0, 0.6667, 0.0625], ["C", 0.0, 0.1667, 0.0625], ["Si", 0.1667, 0.5, 0.1002], ["Si", 0.3333, 0.8333, 0.1002], ["Si", 0.1667, 1.0, 0.1002], ["Si", 0.3333, 0.3333, 0.1002], ["Si", 0.5, 0.6667, 0.1002], ["Si", 0.5, 0.1667, 0.1002], ["Si", 0.6667, 0.5, 0.1002], ["Si", 0.8333, 0.8333, 0.1002], ["Si", 0.6667, 1.0, 0.1002], ["Si", 0.8333, 0.3333, 0.1002], ["Si", 0.0, 0.6667, 0.1002], ["Si", 0.0, 0.1667, 0.1002], ["C", 0.1667, 0.6667, 0.1127], ["C", 0.3333, 0.0, 0.1127], ["C", 0.1667, 0.1667, 0.1127], ["C", 0.3333, 0.5, 0.1127], ["C", 0.5, 0.8333, 0.1127], ["C", 0.5, 0.3333, 0.1127], ["C", 0.6667, 0.6667, 0.1127], ["C", 0.8333, 0.0, 0.1127], ["C", 0.6667, 0.1667, 0.1127], ["C", 0.8333, 0.5, 0.1127], ["C", 0.0, 0.8333, 0.1127], ["C", 0.0, 0.3333, 0.1127], ["Si", 0.1667, 0.6667, 0.1503], ["Si", 0.3333, 0.0, 0.1503], ["Si", 0.1667, 0.1667, 0.1503], ["Si", 0.3333, 0.5, 0.1503], ["Si", 0.5, 0.8333, 0.1503], ["Si", 0.5, 0.3333, 0.1503], ["Si", 0.6667, 0.6667, 0.1503], ["Si", 0.8333, 0.0, 0.1503], ["Si", 0.6667, 0.1667, 0.1503], ["Si", 0.8333, 0.5, 0.1503], ["Si", 0.0, 0.8333, 0.1503], ["Si", 0.0, 0.3333, 0.1503], ["C", 1.0, 0.5, 0.1627], ["C", 0.1667, 0.8333, 0.1627], ["C", 0.0, 0.0, 0.1627], ["C", 0.1667, 0.3333, 0.1627], ["C", 0.3333, 0.6667, 0.1627], ["C", 0.3333, 0.1667, 0.1627], ["C", 0.5, 0.5, 0.1627], ["C", 0.6667, 0.8333, 0.1627], ["C", 0.5, 1.0, 0.1627], ["C", 0.6667, 0.3333, 0.1627], ["C", 0.8333, 0.6667, 0.1627], ["C", 0.8333, 0.1667, 0.1627], ["Si", 1.0, 0.5, 0.2003], ["Si", 0.1667, 0.8333, 0.2003], ["Si", 0.0, 0.0, 0.2003], ["Si", 0.1667, 0.3333, 0.2003], ["Si", 0.3333, 0.6667, 0.2003], ["Si", 0.3333, 0.1667, 0.2003], ["Si", 0.5, 0.5, 0.2003], ["Si", 0.6667, 0.8333, 0.2003], ["Si", 0.5, 1.0, 0.2003], ["Si", 0.6667, 0.3333, 0.2003], ["Si", 0.8333, 0.6667, 0.2003], ["Si", 0.8333, 0.1667, 0.2003], ["C", 0.1667, 0.6667, 0.2129], ["C", 0.3333, 0.0, 0.2129], ["C", 0.1667, 0.1667, 0.2129], ["C", 0.3333, 0.5, 0.2129], ["C", 0.5, 0.8333, 0.2129], ["C", 0.5, 0.3333, 0.2129], ["C", 0.6667, 0.6667, 0.2129], ["C", 0.8333, 0.0, 0.2129], ["C", 0.6667, 0.1667, 0.2129], ["C", 0.8333, 0.5, 0.2129], ["C", 0.0, 0.8333, 0.2129], ["C", 0.0, 0.3333, 0.2129], ["H", 0.1667, 0.6667, 0.2342], ["H", 0.3333, 0.0, 0.2342], ["H", 0.1667, 0.1667, 0.2342], ["H", 0.3333, 0.5, 0.2342], ["H", 0.5, 0.8333, 0.2342], ["H", 0.5, 0.3333, 0.2342], ["H", 0.6667, 0.6667, 0.2342], ["H", 0.8333, 0.0, 0.2342], ["H", 0.6667, 0.1667, 0.2342], ["H", 0.8333, 0.5, 0.2342], ["H", 0.0, 0.8333, 0.2342], ["H", 0.0, 0.3333, 0.2342], ["Ba", 0.0247, 0.1965, 0.7719], ["Ba", 0.071, 0.6496, 0.6178], ["O", 0.7855, 0.7054, 0.7364], ["O", 0.1551, 0.1781, 0.8246], ["O", 0.4865, 0.504, 0.5772], ["Ba", 0.1625, 0.0192, 0.719], ["O", 0.1242, 0.4146, 0.7286], ["O", 0.0696, 0.8245, 0.6817], ["O", 0.4448, 0.2675, 0.6602], ["Ba", 0.112, 0.4015, 0.9161], ["Al", 0.507, 0.8358, 0.9522], ["Ba", 0.5922, 0.9459, 0.7969], ["O", 0.3471, 0.0512, 0.9001], ["O", 0.3447, 0.8746, 0.7686], ["Ba", 0.7305, 0.8964, 0.7136], ["Ba", 0.3743, 0.0586, 0.6146], ["O", 0.792, 0.3619, 0.6956], ["Al", 0.9996, 0.884, 0.6562], ["O", 0.5805, 0.0191, 0.7295], ["O", 0.8656, 0.7322, 0.6387], ["O", 0.8311, 0.1765, 0.9668], ["O", 0.3329, 0.6565, 0.5782], ["O", 0.0228, 0.9958, 0.9666], ["Ba", 0.9597, 0.9253, 0.5962], ["O", 0.9829, 0.4773, 0.9664], ["Ba", 0.3236, 0.1276, 0.7919], ["O", 0.7854, 0.1827, 0.7831], ["O", 0.0911, 0.4097, 0.8128], ["O", 0.6789, 0.993, 0.6618], ["O", 0.2964, 0.8236, 0.7088], ["O", 0.6744, 0.3316, 0.9678], ["Ba", 0.9007, 0.7601, 0.7789], ["O", 0.3081, 0.1675, 0.5784], ["Ba", 0.7065, 0.2814, 0.7428], ["O", 0.9303, 0.9758, 0.6742], ["Al", 0.9229, 0.3985, 0.6711], ["O", 0.3654, 0.5278, 0.6248], ["O", 0.4484, 0.2501, 0.7203], ["O", 0.3176, 0.829, 0.6517], ["Ba", 0.3325, 0.5887, 0.6918], ["Ba", 0.2089, 0.5822, 0.7684], ["Al", 0.0692, 0.2674, 0.7067], ["O", 0.815, 0.3356, 0.9192], ["O", 0.6993, 0.4648, 0.7917], ["Ba", 0.8248, 0.3497, 0.8189], ["O", 0.6822, 0.1025, 0.843], ["Al", 0.4151, 0.8657, 0.7371], ["O", 0.6529, 0.8317, 0.9682], ["Ba", 0.8523, 0.9948, 0.9324], ["O", 0.1648, 0.843, 0.5793], ["O", 0.1766, 0.3348, 0.967], ["O", 0.487, 0.9798, 0.9672], ["O", 0.9916, 0.4807, 0.578], ["Ba", 0.6552, 0.4977, 0.6165], ["Al", 0.8656, 0.0791, 0.6584], ["Ba", 0.7969, 0.6003, 0.6899], ["O", 0.9227, 0.1071, 0.6256], ["Ba", 0.8948, 0.0567, 0.8437], ["O", 0.4459, 0.7141, 0.7396], ["O", 0.6921, 0.854, 0.5784], ["Ba", 0.5968, 0.0895, 0.8914], ["Al", 0.3313, 0.3377, 0.9537], ["O", 0.4885, 0.4847, 0.9683], ["O", 0.8324, 0.662, 0.5784], ["O", 0.7505, 0.8337, 0.811], ["O", 0.1755, 0.3467, 0.5781], ["Al", 0.4219, 0.3309, 0.6913], ["O", 0.0086, 0.1586, 0.894], ["Al", 0.333, 0.502, 0.5912], ["Al", 0.2305, 0.3715, 0.821], ["O", 0.1347, 0.9914, 0.6338], ["O", 0.3383, 0.1869, 0.9677], ["Ba", 0.1991, 0.2592, 0.6403], ["O", 0.973, 0.1107, 0.7251], ["Ba", 0.664, 0.5032, 0.9321], ["O", 0.5258, 0.5204, 0.6954], ["O", 0.0826, 0.5732, 0.6741], ["Al", 0.8229, 0.3265, 0.953], ["Ba", 0.2637, 0.2146, 0.8772], ["O", 0.3464, 0.4465, 0.8486], ["O", 0.6546, 0.3275, 0.5788], ["Ba", 0.2474, 0.9515, 0.9404], ["Ba", 0.5229, 0.5111, 0.7479], ["O", 0.2343, 0.2886, 0.6929], ["O", 0.3467, 0.686, 0.9659], ["Ba", 0.8191, 0.2373, 0.6005], ["O", 0.5197, 0.0021, 0.5798], ["O", 0.5614, 0.8779, 0.92], ["O", 0.9724, 0.2585, 0.6756], ["Ba", 0.5331, 0.0962, 0.6819], ["Ba", 0.5295, 0.818, 0.6206], ["O", 0.832, 0.6659, 0.966], ["O", 0.348, 0.3665, 0.9204], ["O", 0.3431, 0.4233, 0.7913], ["O", 0.8535, 0.3956, 0.639], ["Ba", 0.5774, 0.5654, 0.8219], ["Al", 0.194, 0.7656, 0.6785], ["O", 0.113, 0.0092, 0.7689]]}, "definitions": "The barrier for holes is the channel's valence edge less the insulator's, and that for electrons is the insulator's conduction edge less the channel's. By our own rule, the glass's valence edge passes over one filled level for every 20 anions, which in oxides usually puts it 0.2 to 0.7 eV under the highest, and with nitrogen can put it further. Its conduction edge passes over up to as many empty levels that are spread over fewer than ten atoms.", "run_times": ["r²SCAN and HSE06 on the channel's crystal (8 atoms): 8 s on 16 vCPUs (Intel Xeon).", "melt, quench and vibrations of the glass with PET-MAD, 6 runs (99 atoms): 1,815 to 1,906 s each on 4 vCPUs (AMD EPYC).", "r²SCAN relaxation of the glass in the DFT code, 6 runs (99 atoms): 139 to 745 s each on 16 vCPUs (AMD EPYC, Intel Xeon).", "levels of the glass in the DFT code, once with HSE06 and twice with dielectric-dependent PBE0, 6 runs (99 atoms): 243 to 497 s each on 16 vCPUs (AMD EPYC, Intel Xeon).", "melt and quench of the insulator on the channel with PET-MAD, 10 runs (266 atoms): 918 to 1,415 s each on 16 vCPUs (AMD EPYC).", "r²SCAN relaxation of the stack in the DFT code, 10 runs (362 atoms): 272 to 415 s each on 16 vCPUs (AMD EPYC)."]}